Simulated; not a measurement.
{"formula": "Cs2LaNpSe4", "space_group": "P-3m1", "property": "Mössbauer parameters", "of": {"nucleus": "237Np"}, "method": {"name": "r²SCAN+rVV10", "program": "dft", "known_error": "In our tests its isomer shifts missed 6 measured ones by 6 mm/s on average, of a range of 92."}, "notes": ["The parameters are for atoms at rest. They are calculated with harder PAW data than usual. Velocities are for the γ ray of 59.54 keV. The coupling is eQVzz, for the ground level's tabulated quadrupole moment Q of +3886 mb (Stone, IAEA, INDC(NDS)-0833, 2021).", "The isomer shift is against NpAl₂, from the density at the nucleus by a straight line that is fitted to the measured shifts of 6 sites. So few sites, of which only one is in a metal, make the known error itself unsure. The one of Np(VI) was missed by 16 mm/s when it was left out of the fit. We haven't compared this nucleus's calculated couplings with measured ones.", "Spin–orbit coupling is left out, which can move the gradients at and beside Np. In our tests it moved some heavy elements' by next to nothing, and Bi's in Bi₂Se₃ by over half.", "The gradients are those of the magnetic state, whose order, uneven filling of the orbitals or slight distortion can give a site a gradient or an asymmetry that the structure's symmetry forbids.", "The remaining notes are on the crystal's structure and ground state.", "A partly filled 5f shell has several states in r²SCAN, and a calculation can end in one that is up to 0.1 eV per atom above the lowest, with another gap and another ranking of the magnetic orders.", "The ground state's moments on neptunium are the spins alone, without the orbital moments that spin–orbit coupling brings. The real moments on neptunium, and their order, may be quite different, or they may vanish.", "r²SCAN puts the filled 5f levels of neptunium too high and the empty ones too low, so the real gap may be much wider than r²SCAN's.", "With spin–orbit coupling a gap in r²SCAN+rVV10 is usually too narrow, so it needn't be nearer the real one than the gap without.", "r²SCAN+rVV10 can choose the wrong magnetic order, or give one to a crystal that really has none."], "caution": "The crystal's structure or ground state is in some doubt; see the notes after the results.", "structure": {"cell": {"a": 4.4, "c": 16.599}, "sites": [["Cs", "2d", "1/3", "2/3", 0.2524], ["La", "1a", 0, 0, 0], ["Np", "1b", 0, 0, 0.5], ["Se", "2d", "1/3", "2/3", 0.5934], ["Se", "2d", "1/3", "2/3", 0.9015]], "relaxed_in": "r²SCAN+rVV10", "starting_structure": "a calculated one from the Open Quantum Materials Database"}, "values": {"sites": {"Np": {"isomer_shift_mm_per_s": 24, "quadrupole_coupling_mm_per_s": null}}}, "ground_state": {"method": "r²SCAN+rVV10", "program": "dft", "energy_above_hull_meV_per_atom": 1, "magnetic_order": "ferromagnetic", "kind_of_order_is_decided_in_this_method": false}, "notes_on_the_results": {"notes": ["At Np the calculation gives a quadrupole coupling eQVzz of +28.83 mm/s, from Vzz = +14.7 along c and η = 0, with Vzz in 10²¹ V/m².", "No quadrupole coupling is given as a value, since the f shell may be partly filled, and this calculation can't be relied on for which of its orbitals are filled.", "No hyperfine field is given, since at Np it usually comes mostly from the 5f electrons' orbital moment, which needs spin–orbit coupling.", "The remaining notes are on the crystal's structure and ground state.", "The magnetic order is undecided, since the lowest states are too close to rank with confidence."]}, "run_times": {"this_property": ["r²SCAN+rVV10 single point with electric field gradients (8 atoms, 288 k-points, spin-polarised, 800 eV cutoff): 2.3 min on 16 vCPUs (Intel Xeon)."]}}